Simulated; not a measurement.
{"series": "Ions by the loss of X from Nb(NtBu)X, in the gas", "what_changes": "the ligand X", "about": "These values are gathered from the members' own records, and the series may have further members that aren't given here. A pair of members is compared in the methods that have both. The methods disagree on it if two put it in opposite orders, each by more than any stated margin, and it's otherwise too close to tell if one is within that margin. Signs are counted likewise. A percentage is null where the mean size is within the margin. Agreement between methods doesn't show that they're right.", "quantities": [{"quantity": "the threshold at 0 K of dissociative attachment, with the electron on what is lost, in eV", "methods_and_checks": ["A threshold is the least energy that an electron has to bring for the parts at rest, with no barrier or resonance calculated, and a negative one means that the step gives out energy. Single points in PySCF, in a triple-zeta basis with diffuse functions (quadruple zeta for CCSD(T)), on ωB97X-D3(BJ) structures, with a shared spin–orbit shift and, unless the value is vertical, zero-point energy. A member may never have been made. Each ion has the lowest form that any start reached. Other isomers weren't searched for, and may lie lower. Thresholds of attachment aren't checked against measurements."], "members": [{"member": "e⁻ + Nb(NtBu)H → Nb(NtBu) + H⁻ (X = H)", "ωB97M-V": 2.13, "PBE0-D3(BJ)": 2.1, "r²SCAN-D4": 2.09, "B2GP-PLYP-D3(BJ)": 2.3, "CCSD(T)": 2.13}, {"member": "e⁻ + Nb(NtBu)F → Nb(NtBu) + F⁻ (X = F)", "ωB97M-V": 2.72, "PBE0-D3(BJ)": 2.58, "r²SCAN-D4": 2.71, "B2GP-PLYP-D3(BJ)": 2.68, "CCSD(T)": 2.67}, {"member": "e⁻ + Nb(NtBu)Cl → Nb(NtBu) + Cl⁻ (X = Cl)", "ωB97M-V": 1.21, "PBE0-D3(BJ)": 1.12, "r²SCAN-D4": 1.16, "B2GP-PLYP-D3(BJ)": 1.3, "CCSD(T)": 1.22}, {"member": "e⁻ + Nb(NtBu)Br → Nb(NtBu) + Br⁻ (X = Br)", "ωB97M-V": 0.86, "PBE0-D3(BJ)": 0.77, "r²SCAN-D4": 0.8, "B2GP-PLYP-D3(BJ)": 1.0, "CCSD(T)": 0.86}, {"member": "e⁻ + Nb(NtBu)(NEt2) → Nb(NtBu) + NEt2⁻ (X = NEt2, diethylamido)", "note": "The singlet of Nb(NtBu)(NEt2) lies too close to its triplet to be sure of its spin.", "ωB97M-V": 2.65, "PBE0-D3(BJ)": 2.57, "r²SCAN-D4": 2.56, "B2GP-PLYP-D3(BJ)": 2.79}, {"member": "e⁻ + Nb(NtBu)(OH) → Nb(NtBu) + OH⁻ (X = OH, hydroxo)", "note": "The singlet of Nb(NtBu)(OH) lies too close to its triplet to be sure of its spin.", "ωB97M-V": 3.17, "PBE0-D3(BJ)": 3.06, "r²SCAN-D4": 3.12, "B2GP-PLYP-D3(BJ)": 3.15, "CCSD(T)": 3.11}], "agreement": {"margin": 0.05, "all methods": {"on_each_member's_sign": {"agree": 6, "disagree": 0}, "on_each_pair's_order": {"agree": 14, "disagree": 1}}, "PBE0-D3(BJ) against ωB97M-V": {"on_each_member's_sign": {"agree": 6, "disagree": 0}, "on_each_pair's_order": {"agree": 14, "disagree": 0, "too_close_to_tell": 1}, "mean_difference": -0.09, "mean_absolute_difference_as_percent_of_the_mean_size": 4.2, "mean_absolute_difference_in_changes_between_members_as_percent_of_their_mean_size": 3.9}, "r²SCAN-D4 against ωB97M-V": {"on_each_member's_sign": {"agree": 6, "disagree": 0}, "on_each_pair's_order": {"agree": 15, "disagree": 0}, "mean_difference": -0.05, "mean_absolute_difference_as_percent_of_the_mean_size": 2.4, "mean_absolute_difference_in_changes_between_members_as_percent_of_their_mean_size": 2.8}, "B2GP-PLYP-D3(BJ) against ωB97M-V": {"on_each_member's_sign": {"agree": 6, "disagree": 0}, "on_each_pair's_order": {"agree": 14, "disagree": 1}, "mean_difference": 0.08, "mean_absolute_difference_as_percent_of_the_mean_size": 4.7, "mean_absolute_difference_in_changes_between_members_as_percent_of_their_mean_size": 9.5}, "CCSD(T) against ωB97M-V": {"on_each_member's_sign": {"agree": 5, "disagree": 0}, "on_each_pair's_order": {"agree": 10, "disagree": 0}, "mean_difference": -0.02, "mean_absolute_difference_as_percent_of_the_mean_size": 1.2, "mean_absolute_difference_in_changes_between_members_as_percent_of_their_mean_size": 3.1}}}, {"quantity": "the threshold at 0 K of dissociative ionisation, in eV", "methods_and_checks": ["A threshold is the least energy that an electron has to bring for the parts at rest, with no barrier or resonance calculated, and a negative one means that the step gives out energy. Single points in PySCF, in a triple-zeta basis with diffuse functions (quadruple zeta for CCSD(T)), on ωB97X-D3(BJ) structures, with a shared spin–orbit shift and, unless the value is vertical, zero-point energy. A member may never have been made. Each ion has the lowest form that any start reached. Other isomers weren't searched for, and may lie lower. The check that follows covers only the members that are marked as within it. On 16 measured thresholds of dissociative ionisation (of halomethanes, three hydrides and three carbonyls), ωB97M-V is off by a mean of 0.25 eV (2.1%), which passes the limit of 3% that was set beforehand, as do its trends."], "members": [{"member": "e⁻ + Nb(NtBu)H → Nb(NtBu)⁺ + H + 2 e⁻ (X = H)", "ωB97M-V": 9.15, "PBE0-D3(BJ)": 9.16, "r²SCAN-D4": 9.24, "B2GP-PLYP-D3(BJ)": 9.2, "CCSD(T)": 9.32}, {"member": "e⁻ + Nb(NtBu)F → Nb(NtBu)⁺ + F + 2 e⁻ (X = F)", "ωB97M-V": 12.31, "PBE0-D3(BJ)": 12.28, "r²SCAN-D4": 12.47, "B2GP-PLYP-D3(BJ)": 12.42, "CCSD(T)": 12.49}, {"member": "e⁻ + Nb(NtBu)Cl → Nb(NtBu)⁺ + Cl + 2 e⁻ (X = Cl)", "ωB97M-V": 11.06, "PBE0-D3(BJ)": 11.12, "r²SCAN-D4": 11.2, "B2GP-PLYP-D3(BJ)": 11.2, "CCSD(T)": 11.22}, {"member": "e⁻ + Nb(NtBu)Br → Nb(NtBu)⁺ + Br + 2 e⁻ (X = Br)", "ωB97M-V": 10.35, "PBE0-D3(BJ)": 10.51, "r²SCAN-D4": 10.6, "B2GP-PLYP-D3(BJ)": 10.62, "CCSD(T)": 10.6}, {"member": "e⁻ + Nb(NtBu)(NEt2) → Nb(NtBu)⁺ + NEt2 + 2 e⁻ (X = NEt2, diethylamido)", "note": "The singlet of Nb(NtBu)(NEt2) lies too close to its triplet to be sure of its spin.", "ωB97M-V": 9.57, "PBE0-D3(BJ)": 9.63, "r²SCAN-D4": 9.63, "B2GP-PLYP-D3(BJ)": 9.85}, {"member": "e⁻ + Nb(NtBu)(OH) → Nb(NtBu)⁺ + OH + 2 e⁻ (X = OH, hydroxo)", "note": "The singlet of Nb(NtBu)(OH) lies too close to its triplet to be sure of its spin.", "ωB97M-V": 11.14, "PBE0-D3(BJ)": 11.12, "r²SCAN-D4": 11.21, "B2GP-PLYP-D3(BJ)": 11.28, "CCSD(T)": 11.36}], "agreement": {"margin": 0.05, "all methods": {"on_each_member's_sign": {"agree": 6, "disagree": 0}, "on_each_pair's_order": {"agree": 14, "disagree": 0, "too_close_to_tell": 1}}, "PBE0-D3(BJ) against ωB97M-V": {"on_each_member's_sign": {"agree": 6, "disagree": 0}, "on_each_pair's_order": {"agree": 14, "disagree": 0, "too_close_to_tell": 1}, "mean_difference": 0.04, "mean_absolute_difference_as_percent_of_the_mean_size": 0.5, "mean_absolute_difference_in_changes_between_members_as_percent_of_their_mean_size": 5.8}, "r²SCAN-D4 against ωB97M-V": {"on_each_member's_sign": {"agree": 6, "disagree": 0}, "on_each_pair's_order": {"agree": 14, "disagree": 0, "too_close_to_tell": 1}, "mean_difference": 0.128, "mean_absolute_difference_as_percent_of_the_mean_size": 1.2, "mean_absolute_difference_in_changes_between_members_as_percent_of_their_mean_size": 6.0}, "B2GP-PLYP-D3(BJ) against ωB97M-V": {"on_each_member's_sign": {"agree": 6, "disagree": 0}, "on_each_pair's_order": {"agree": 15, "disagree": 0}, "mean_difference": 0.165, "mean_absolute_difference_as_percent_of_the_mean_size": 1.6, "mean_absolute_difference_in_changes_between_members_as_percent_of_their_mean_size": 7.7}, "CCSD(T) against ωB97M-V": {"on_each_member's_sign": {"agree": 5, "disagree": 0}, "on_each_pair's_order": {"agree": 10, "disagree": 0}, "mean_difference": 0.196, "mean_absolute_difference_as_percent_of_the_mean_size": 1.8, "mean_absolute_difference_in_changes_between_members_as_percent_of_their_mean_size": 3.2}}}, {"quantity": "the threshold at 0 K of dissociative attachment, with the electron on what remains, in eV", "methods_and_checks": ["A threshold is the least energy that an electron has to bring for the parts at rest, with no barrier or resonance calculated, and a negative one means that the step gives out energy. Single points in PySCF, in a triple-zeta basis with diffuse functions (quadruple zeta for CCSD(T)), on ωB97X-D3(BJ) structures, with a shared spin–orbit shift and, unless the value is vertical, zero-point energy. A member may never have been made. Each ion has the lowest form that any start reached. Other isomers weren't searched for, and may lie lower. Thresholds of attachment aren't checked against measurements."], "members": [{"member": "e⁻ + Nb(NtBu)H → Nb(NtBu)⁻ + H (X = H)", "note": "In the reference determinant of CCSD(T), Nb(NtBu)⁻ is a mixture of spins (⟨S²⟩ is 2.29, against 2.00 for a pure triplet), which makes CCSD(T) and B2GP-PLYP-D3(BJ) less sure.", "ωB97M-V": 1.97, "PBE0-D3(BJ)": 1.98, "r²SCAN-D4": 2.07, "B2GP-PLYP-D3(BJ)": 2.04, "CCSD(T)": 1.79}, {"member": "e⁻ + Nb(NtBu)F → Nb(NtBu)⁻ + F (X = F)", "note": "In the reference determinant of CCSD(T), Nb(NtBu)⁻ is a mixture of spins (⟨S²⟩ is 2.29, against 2.00 for a pure triplet), which makes CCSD(T) and B2GP-PLYP-D3(BJ) less sure.", "ωB97M-V": 5.13, "PBE0-D3(BJ)": 5.1, "r²SCAN-D4": 5.3, "B2GP-PLYP-D3(BJ)": 5.27, "CCSD(T)": 4.96}, {"member": "e⁻ + Nb(NtBu)Cl → Nb(NtBu)⁻ + Cl (X = Cl)", "note": "In the reference determinant of CCSD(T), Nb(NtBu)⁻ is a mixture of spins (⟨S²⟩ is 2.29, against 2.00 for a pure triplet), which makes CCSD(T) and B2GP-PLYP-D3(BJ) less sure.", "ωB97M-V": 3.87, "PBE0-D3(BJ)": 3.93, "r²SCAN-D4": 4.04, "B2GP-PLYP-D3(BJ)": 4.04, "CCSD(T)": 3.69}, {"member": "e⁻ + Nb(NtBu)Br → Nb(NtBu)⁻ + Br (X = Br)", "note": "In the reference determinant of CCSD(T), Nb(NtBu)⁻ is a mixture of spins (⟨S²⟩ is 2.29, against 2.00 for a pure triplet), which makes CCSD(T) and B2GP-PLYP-D3(BJ) less sure.", "ωB97M-V": 3.17, "PBE0-D3(BJ)": 3.33, "r²SCAN-D4": 3.43, "B2GP-PLYP-D3(BJ)": 3.46, "CCSD(T)": 3.07}, {"member": "e⁻ + Nb(NtBu)(NEt2) → Nb(NtBu)⁻ + NEt2 (X = NEt2, diethylamido)", "note": "The singlet of Nb(NtBu)(NEt2) lies too close to its triplet to be sure of its spin. In the reference determinant of B2GP-PLYP-D3(BJ), Nb(NtBu)⁻ is a mixture of spins (⟨S²⟩ is 2.52, against 2.00 for a pure triplet), which makes B2GP-PLYP-D3(BJ) less sure.", "ωB97M-V": 2.38, "PBE0-D3(BJ)": 2.45, "r²SCAN-D4": 2.47, "B2GP-PLYP-D3(BJ)": 2.69}, {"member": "e⁻ + Nb(NtBu)(OH) → Nb(NtBu)⁻ + OH (X = OH, hydroxo)", "note": "The singlet of Nb(NtBu)(OH) lies too close to its triplet to be sure of its spin. In the reference determinant of CCSD(T), Nb(NtBu)⁻ is a mixture of spins (⟨S²⟩ is 2.29, against 2.00 for a pure triplet), which makes CCSD(T) and B2GP-PLYP-D3(BJ) less sure.", "ωB97M-V": 3.95, "PBE0-D3(BJ)": 3.93, "r²SCAN-D4": 4.04, "B2GP-PLYP-D3(BJ)": 4.13, "CCSD(T)": 3.84}], "agreement": {"margin": 0.05, "all methods": {"on_each_member's_sign": {"agree": 6, "disagree": 0}, "on_each_pair's_order": {"agree": 14, "disagree": 0, "too_close_to_tell": 1}}, "PBE0-D3(BJ) against ωB97M-V": {"on_each_member's_sign": {"agree": 6, "disagree": 0}, "on_each_pair's_order": {"agree": 14, "disagree": 0, "too_close_to_tell": 1}, "mean_difference": 0.0417, "mean_absolute_difference_as_percent_of_the_mean_size": 1.7, "mean_absolute_difference_in_changes_between_members_as_percent_of_their_mean_size": 6.0}, "r²SCAN-D4 against ωB97M-V": {"on_each_member's_sign": {"agree": 6, "disagree": 0}, "on_each_pair's_order": {"agree": 14, "disagree": 0, "too_close_to_tell": 1}, "mean_difference": 0.147, "mean_absolute_difference_as_percent_of_the_mean_size": 4.3, "mean_absolute_difference_in_changes_between_members_as_percent_of_their_mean_size": 5.5}, "B2GP-PLYP-D3(BJ) against ωB97M-V": {"on_each_member's_sign": {"agree": 6, "disagree": 0}, "on_each_pair's_order": {"agree": 15, "disagree": 0}, "mean_difference": 0.193, "mean_absolute_difference_as_percent_of_the_mean_size": 5.7, "mean_absolute_difference_in_changes_between_members_as_percent_of_their_mean_size": 7.8}, "CCSD(T) against ωB97M-V": {"on_each_member's_sign": {"agree": 5, "disagree": 0}, "on_each_pair's_order": {"agree": 10, "disagree": 0}, "mean_difference": -0.148, "mean_absolute_difference_as_percent_of_the_mean_size": 4.1, "mean_absolute_difference_in_changes_between_members_as_percent_of_their_mean_size": 3.2}}}]}